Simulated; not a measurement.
{"formula": "Ba2Bi2Se5", "space_group": "P-3m1", "property": "band gap", "method": {"name": "HSE06, without phonons or spin–orbit coupling, but for the values that name the coupling", "program": "dft", "known_error": "In our tests on 56 compounds of Tl, Pb or Bi, HSE06 without spin–orbit coupling missed the measured gap by 0.5 eV on average, and was usually too wide."}, "notes": ["The change that spin–orbit coupling makes to the gap is from HSE06 made self-consistent with it.", "The gap with the coupling is the one to compare with measurement.", "In our tests on 16 gaps under 4 eV, HSE06 with the coupling was 0.2 eV narrower than measured on average, and it can be 1 eV narrower in an ionic crystal.", "The remaining notes are on the crystal's structure and ground state.", "The ground state's two gaps alone don't show whether spin–orbit coupling has inverted the bands."], "caution": "Some of these results are doubtful; see the notes after them.", "structure": {"cell": {"a": 4.377, "c": 17.277}, "sites": [["Ba", "2d", "1/3", "2/3", 0.1169], ["Bi", "2c", 0, 0, 0.3412], ["Se", "1a", 0, 0, 0], ["Se", "2d", "1/3", "2/3", 0.4234], ["Se", "2d", "1/3", "2/3", 0.7673]], "relaxed_in": "r²SCAN+rVV10", "starting_structure": "a calculated one from the Open Quantum Materials Database"}, "values": {"band_gap_eV": 1.06, "gap_type": "direct", "valence_top_at": "Γ", "conduction_bottom_at": "Γ", "least_direct_gap_eV": 1.06, "band_gap_with_spin_orbit_eV": 0.46, "least_direct_gap_with_spin_orbit_eV": 0.46}, "ground_state": {"method": "r²SCAN+rVV10", "program": "dft", "energy_above_hull_meV_per_atom": 97, "band_gap_eV": 0.76, "band_gap_with_spin_orbit_eV": 0.25, "magnetic_order": "none"}, "notes_on_the_results": {"notes": ["In so narrow a gap the coupling may have inverted the bands, which this calculation doesn't check."]}, "run_times": {"this_property": ["HSE06 single point (9 atoms, 72 k-points): 17 s on 16 vCPUs (AMD EPYC).", "HSE06 single point with band energies (9 atoms, 36 k-points, bands at 1 k-point): 16 s on 16 vCPUs (AMD EPYC).", "HSE06+SOC single point (9 atoms, 36 k-points): 76 s on 16 vCPUs (AMD EPYC).", "HSE06+SOC single point with band energies (9 atoms, 36 k-points, bands at 3 k-points): 1.8 min on 32 vCPUs (AMD EPYC).", "Together these used 87 vCPU-minutes."]}}